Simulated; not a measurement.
{"material": "amorphous Bi₄₀Ga₂₇Ti₁₆Te₁₇ oxide", "family": "optical oxide films and glasses", "design": {"base": "Bi", "second": "Ti", "second_percent": 16, "third": "Te", "third_percent": 17, "fourth": "Ga", "fourth_percent": 27}, "nominal_atomic_percent": {"Bi": 15.01, "Ga": 10.13, "O": 62.48, "Te": 6.38, "Ti": 6.0}, "method": "One cell of this glass, which learned potentials quenched from the melt and DFT then relaxed. One cell's values scatter about the glass's. Springs kept the hot anions from pairing. So fast a quench leaves more disorder than a real glass has, and the composition may really crystallise or unmix. VASP then calculated the cells in r²SCAN+rVV10 at one k-point, without spin. A cell counts as relaxed if no force is over 0.15 eV/Å. A learned potential proposes how the ions follow a strain or a field, and directions in which it slides are pinned. That can leave one cell's modulus a fifth too high. The moduli are Voigt's averages, an upper bound. Neighbours are counted within 1.32 times the cation's usual distance to its three nearest anions, and their means are over the cations. The mean bond length averages each kind of bond's median. The formation energy is from the elements' crystals and molecules, whose runs had their own cutoff and k-meshes, with no correction. The electrons' responses are plain r²SCAN's. ε∞ and the Born charges are from our DFT code, by perturbation theory on a 3×3×3 mesh, and the ions' part of κ from its r²SCAN+rVV10 forces at one k-point. For the charges and the ions' part, our DFT code first relaxed each cell's atoms and volume again, in r²SCAN+rVV10. ε∞, the other values and any relaxed structure shown are of the cells as VASP had relaxed them. The spectrum is VASP's, of independent electrons on a 2×2×2 mesh, with the empty bands raised by HSE06's shift. Tauc's line is fitted where α is 30,000 to 200,000 per cm, and no gap is given where it ends well below the cells' lowest transitions. The index is at 633 nm, from our DFT code's ε∞, with that spectrum's dispersion.", "check_against_measurements": {"summary": "Against measurements on dense films and bulk glasses of oxides and oxynitrides, this method's mean error, and its root-mean-square error in a change, were: density 1% low and 5% (45 cases); Young's modulus 18% low and 21% (29 cases); index 1% high and 3% (34 cases); dielectric constant κ 3% low and 37% (76 cases); Tauc gap 13% low and 23% (31 cases, and 1 with no value). Over amorphous materials of all sorts, they were 1% high and 2% for 50 bond lengths, and 1% high and 13% for 53 coordination numbers. No formation energy or thermal conductivity was compared. Those cases had ε∞, the Born charges and the forces from VASP, so the index and κ with our DFT code's haven't been compared with measurements.", "properties": {"density": {"bar": "met", "least_change_taken_as_resolved": "12%"}, "Young's modulus": {"bar": "missed, with an error in a change of 21% (23% among films), against a bar of 11% and 64% for predicting no change", "least_change_taken_as_resolved": "26%"}, "refractive index": {"bar": "missed, with an error in a change of 4.1% among films, against a bar of 3.5% and 19% for predicting no change", "least_change_taken_as_resolved": "7%"}, "dielectric constant κ": {"bar": "missed, with an error in a change of 37% (45% among films), against a bar of 15% and 90% for predicting no change", "least_change_taken_as_resolved": "57%"}, "Tauc gap": {"bar": "missed, with an error in a change of 23%, against a bar of 9% and 39% for predicting no change", "least_change_taken_as_resolved": "26%"}, "mean bond length": {"bar": "missed, with an error in a change of 2.7% among films, against a bar of 2% and 22% for predicting no change", "least_change_taken_as_resolved": "4%"}, "mean coordination number": {"bar": "missed, with an error in a change of 13% (15% among films), against a bar of 10% and 69% for predicting no change", "least_change_taken_as_resolved": "17%"}}}, "atoms_in_the_cell": {"Bi": 16, "Ga": 10, "O": 63, "Te": 6, "Ti": 6}, "density_g_per_cm3": 6.559, "youngs_modulus_gpa": 60.97, "mean_coordination": 4.895, "mean_bond_length_angstrom": 2.096, "formation_energy_ev_per_atom": -1.818, "static_dielectric_constant": 19.38, "refractive_index": 2.197, "tauc_gap_ev": 3.822, "bulk_modulus_gpa": 47.184, "shear_modulus_gpa": 23.73, "electronic_dielectric_constant": 4.566, "hse06_gap_between_levels_at_gamma_ev": 3.796, "failures": [], "structure_from_the_learned_potential": {"cubic_cell_side_angstrom": 11.588, "positions_angstrom": {"Bi": [[2.164, 8.366, 9.088], [3.203, 7.884, 2.678], [6.771, 1.386, 1.597], [7.535, 5.907, 7.015], [1.102, 11.209, 2.876], [10.046, 1.377, 7.655], [9.63, 8.673, 8.576], [3.87, 2.129, 3.427], [0.619, 7.832, 5.937], [4.292, 4.789, 9.241], [0.948, 4.346, 3.059], [6.675, 11.313, 7.532], [9.794, 2.665, 11.456], [7.98, 4.684, 2.857], [8.744, 9.224, 4.897], [0.003, 5.288, 8.924]], "Ga": [[6.317, 7.535, 9.526], [0.199, 8.593, 0.401], [1.294, 2.148, 5.528], [1.395, 11.306, 7.598], [10.509, 5.58, 0.795], [6.741, 2.348, 9.632], [6.528, 9.226, 2.383], [8.517, 7.736, 0.422], [2.156, 6.138, 0.24], [7.252, 4.993, 11.091]], "O": [[4.596, 4.43, 3.491], [6.145, 10.021, 10.002], [6.809, 7.754, 11.303], [6.42, 9.344, 4.193], [1.43, 6.523, 10.186], [4.647, 9.354, 6.303], [2.6, 3.281, 2.134], [0.684, 1.372, 7.046], [5.549, 6.752, 6.937], [7.348, 1.745, 8.013], [3.087, 0.061, 6.802], [8.879, 0.275, 0.462], [5.953, 1.118, 5.765], [8.511, 5.836, 0.518], [11.034, 11.297, 4.64], [0.395, 9.294, 10.267], [0.78, 5.437, 1.267], [1.978, 1.085, 4.193], [8.894, 9.488, 11.234], [1.353, 6.916, 7.68], [3.658, 10.234, 11.379], [6.661, 1.062, 10.969], [8.312, 8.643, 2.098], [10.127, 3.684, 7.438], [3.472, 6.091, 1.614], [11.06, 11.025, 8.376], [4.936, 2.557, 1.428], [6.963, 2.805, 3.793], [10.704, 1.727, 9.631], [4.655, 7.022, 4.357], [11.014, 9.923, 1.487], [6.317, 5.604, 9.548], [8.057, 3.491, 10.303], [2.385, 9.786, 4.578], [11.101, 1.236, 2.416], [7.573, 7.95, 8.278], [11.399, 5.693, 5.768], [1.364, 9.477, 7.338], [1.723, 0.057, 9.466], [1.369, 0.227, 0.49], [8.091, 3.036, 1.426], [3.477, 0.222, 2.064], [6.16, 4.064, 6.284], [2.233, 5.961, 4.09], [10.105, 4.683, 2.402], [5.933, 4.89, 0.768], [8.284, 10.687, 6.334], [8.734, 4.657, 5.038], [2.617, 3.437, 5.184], [8.334, 11.212, 9.116], [4.571, 7.893, 10.078], [11.232, 2.82, 4.921], [5.047, 2.956, 9.529], [6.541, 10.4, 0.937], [5.0, 8.476, 1.646], [10.424, 7.398, 0.464], [7.544, 7.433, 5.46], [1.852, 8.009, 0.867], [10.724, 4.519, 10.867], [10.021, 6.609, 8.888], [8.796, 11.175, 3.061], [10.177, 8.368, 6.498], [3.4, 4.666, 11.183]], "Te": [[9.917, 1.001, 3.858], [11.583, 11.362, 10.223], [3.744, 5.184, 5.002], [3.805, 10.779, 5.304], [7.176, 2.571, 5.704], [3.222, 0.447, 0.183]], "Ti": [[5.206, 9.147, 11.359], [5.68, 7.949, 5.53], [10.366, 4.281, 5.751], [4.332, 4.391, 1.293], [7.612, 10.935, 10.714], [9.252, 10.323, 1.38]]}}, "structure_relaxed_by_dft": {"cubic_cell_side_angstrom": 11.56, "positions_angstrom": {"Bi": [[2.12, 8.314, 9.01], [3.085, 7.818, 2.729], [6.789, 1.288, 1.657], [7.406, 5.92, 7.102], [1.13, 11.243, 2.784], [9.999, 1.402, 7.53], [9.547, 8.625, 8.615], [3.966, 2.167, 3.412], [0.507, 7.842, 5.882], [4.272, 4.708, 9.103], [1.006, 4.25, 3.031], [6.614, 11.319, 7.6], [9.704, 2.654, 11.394], [8.021, 4.634, 2.799], [8.642, 9.239, 4.912], [11.509, 5.247, 8.9]], "Ga": [[6.234, 7.714, 9.55], [0.294, 8.551, 0.31], [1.303, 2.138, 5.48], [1.406, 11.288, 7.508], [10.608, 5.51, 0.885], [6.763, 2.383, 9.669], [6.479, 9.179, 2.372], [8.642, 7.615, 0.515], [2.26, 6.137, 0.189], [7.229, 5.292, 11.043]], "O": [[4.592, 4.454, 3.512], [6.192, 9.695, 10.06], [7.147, 7.228, 11.09], [6.367, 9.372, 4.171], [1.413, 6.474, 10.139], [4.71, 9.462, 6.321], [2.716, 3.264, 2.017], [0.687, 1.393, 7.008], [5.403, 6.782, 6.92], [7.496, 1.719, 8.109], [3.067, 0.124, 6.682], [8.863, 0.189, 0.482], [5.81, 1.144, 5.959], [8.636, 5.664, 0.762], [11.036, 11.335, 4.613], [0.383, 9.221, 10.125], [0.899, 5.511, 1.326], [1.983, 1.162, 4.085], [8.859, 9.389, 11.285], [1.178, 6.904, 7.645], [3.592, 10.489, 11.209], [6.709, 1.009, 10.943], [8.274, 8.596, 2.118], [10.101, 3.679, 7.397], [3.54, 6.081, 1.61], [10.99, 10.966, 8.273], [5.041, 2.555, 1.418], [6.727, 2.664, 3.821], [10.676, 1.676, 9.542], [4.583, 7.063, 4.352], [11.08, 9.868, 1.429], [6.197, 5.634, 9.372], [7.969, 3.626, 10.382], [2.521, 9.764, 4.486], [11.044, 1.233, 2.36], [7.477, 7.962, 8.198], [11.265, 5.726, 5.67], [1.391, 9.459, 7.244], [1.668, 0.1, 9.392], [1.339, 0.463, 0.51], [8.282, 2.822, 1.65], [3.519, 0.297, 1.984], [6.031, 4.036, 6.303], [2.2, 5.928, 4.093], [10.229, 4.657, 2.549], [6.031, 4.886, 0.836], [8.173, 10.759, 6.296], [8.613, 4.532, 5.047], [2.628, 3.457, 5.156], [8.311, 10.991, 9.139], [4.503, 7.864, 10.319], [11.188, 2.803, 4.886], [5.033, 2.866, 9.464], [6.408, 10.341, 0.91], [4.885, 8.499, 1.66], [10.509, 7.334, 0.488], [7.451, 7.422, 5.457], [1.998, 8.052, 0.719], [10.81, 4.436, 10.922], [9.862, 6.505, 8.918], [8.813, 11.112, 3.066], [10.074, 8.382, 6.521], [3.491, 4.686, 11.119]], "Te": [[9.894, 1.03, 3.829], [11.496, 11.358, 10.08], [3.721, 5.189, 5.011], [3.876, 10.814, 5.238], [7.052, 2.564, 5.694], [3.162, 0.727, 0.178]], "Ti": [[4.929, 9.277, 11.445], [5.628, 7.968, 5.537], [10.286, 4.276, 5.684], [4.386, 4.405, 1.272], [7.599, 10.822, 10.742], [9.315, 10.253, 1.405]]}}, "run_times": ["r²SCAN response to a field in our DFT code, 8 runs (96 to 101 atoms): 32 to 39 s each on one H100.", "r²SCAN+rVV10 relaxation in our DFT code, 4 runs (96 to 101 atoms): 82 to 237 s each on 8 vCPUs (AMD EPYC, Intel Xeon).", "r²SCAN+rVV10 force constants in our DFT code, along moves proposed by the learned potential PET-MAD-S 1.6, 4 runs (96 to 101 atoms): 177 to 286 s each on 8 vCPUs (AMD EPYC, Intel Xeon)."]}